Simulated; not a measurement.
{"formula": "KYO2", "space_group": "R-3m", "property": "relaxed structure and formation energy", "method": {"name": "r²SCAN", "program": "our DFT code", "known_error": "On oxides and halides in our tests, it missed measured formation enthalpies by 0.07 eV per atom and volumes by 1% on average. Its competing phases and elements may have used one too. Put on one zero, their energies agreed within 0.13 meV per atom in nine of ten, but about one magnetic run in fifty ended in another state."}, "notes": ["A learned potential took the relaxation's first steps, and DFT finished it. No distortion of lower symmetry was looked for, except any that an order of spins or orbitals brings, so the crystal may be unstable against one.", "The hull is built from a list of measured and predicted phases of these elements, in the same method. Most of those were relaxed by a learned potential and then loosely by DFT, which in a few left the potential's cell as it was.", "In our tests the cohesive energies of 22 transition metals missed by 0.4 eV per atom on average, and a compound carries its elements' errors in proportion.", "The formation energy is relative to bcc K, hcp Y (ferromagnetic in r²SCAN, unlike the real metal; the moments lower it by about 40 meV per atom) and O₂ molecules.", "The gap in r²SCAN is typically 20 to 30% too narrow, by our tests."], "caution": "Some of these results are doubtful; see the notes after them.", "values": {"formation_energy_eV_per_atom": -3.015, "energy_above_hull_meV_per_atom": 0, "cohesive_energy_eV_per_atom": 5.68, "band_gap_eV": 4.55, "gap_is_direct": false, "least_direct_gap_eV": 4.79, "density_g_per_cm3": 4.15, "volume_Å3_per_atom": 16.02, "magnetic_order": "none", "dimensions_of_bonding": 3, "is_polar": false, "nearest_neighbours_Å": {"Y–O": 2.31, "K–O": 2.79}, "neighbours": {"K": "6 O at 2.79 Å [KO₆ octahedron, angles 77 to 103°]", "Y": "6 O at 2.31 Å [YO₆ octahedron, angles 83 to 97°]", "O": "3 Y at 2.31 Å and 3 K at 2.79 Å"}, "shortest_distances_of_other_pairs_Å": {"K–K": 3.46, "Y–Y": 3.46, "K–Y": 3.68}, "lowest_mixture_of_other_formulas": [{"formula": "Y2O3", "space_group": "Ia-3", "share_of_atoms": 0.5, "formation_energy_eV_per_atom": -3.871, "structure_is_from": "the Materials Project"}, {"formula": "K5YO4", "space_group": "Pbca", "share_of_atoms": 0.5, "formation_energy_eV_per_atom": -1.877, "structure_is_from": "the Materials Project"}], "energy_above_that_mixture_meV_per_atom": -141}, "structure": {"cell": {"a": 3.456, "c": 18.581}, "sites": [["K", "3a", 0, 0, 0], ["Y", "3b", 0, 0, 0.5], ["O", "6c", 0, 0, 0.2288]], "relaxed_in": "r²SCAN", "before_relaxation": {"source": "a calculated one from the Materials Project", "space_group": "R-3m", "cell": {"a": 3.456, "c": 18.582}, "sites": [["K", "3a", 0, 0, 0], ["Y", "3b", 0, 0, 0.5], ["O", "6c", 0, 0, 0.2287]]}}, "repeats": [{"of": "relaxation and ground state", "report": ["VASP relaxed KYO₂ again in r²SCAN, from our DFT code's structure but with its own starting spins, with VASP's own PAW files and energies of the elements. Our DFT code's values are in brackets.", "It has space group R-3m, with a = 3.457 Å (3.456 Å), c = 18.574 Å (18.581 Å), and no atom shifted by more than 0.002 Å within the cell.", "Formation energy: −3.023 eV per atom (−3.015).", "Volume: 16.02 Å³ per atom (16.02).", "Gap: 4.56 eV (4.55)."], "run_times": {"this_calculation": ["The learned potential PET-OMat, finite-difference Hessian to precondition DFT's relaxation (4 atoms): 14 s on 4 vCPUs (AMD EPYC)."]}}], "notes_on_the_results": {"notes": ["Another structure of this formula, one built by analogy with a form of KNdO₂, in space group P6_3/mmc, lies 3 meV per atom above the crystal, which counts as a tie, and has nearly the same volume.", "The relaxed crystal is itself among the listed phases, one from the Materials Project, and the Materials Project or the COD lists a sample in its space group.", "No moments survive from a start with parallel spins.", "The band gap is indirect, from Γ to the zone-boundary point k = (0, 0.5, 1). The least direct gap lies at the zone-boundary point k = (0, 0.5, 1). Here k is in the reciprocal axes of the conventional cell."]}, "run_times": {"relaxation_and_ground_state": ["Our DFT code, r²SCAN single point, 2 runs (4 atoms): 5 s (196 k-points, spin-polarised) and 5 s (578 k-points) on 4 vCPUs (AMD EPYC).", "Our DFT code, r²SCAN relaxation (4 atoms, 196 k-points, 5 steps): 5 s on 4 vCPUs (AMD EPYC).", "Our DFT code, r²SCAN single point with band energies, 2 runs (4 atoms, 196 k-points): 4 s (bands at 8 k-points) and 5 s (bands at 99 k-points) on 4 vCPUs (AMD EPYC).", "Together these used 96 vCPU-seconds."]}}